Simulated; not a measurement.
{"formula": "LiAl", "space_group": "Fd-3m", "property": "relaxed structure and ground state", "method": {"name": "revPBE", "program": "dft", "in_general": "The crystal is relaxed with density functional theory in a plane-wave PAW code, using revPBE, a GGA functional, with spin. DFT starts from a learned potential's guess (PET-MAD or PET-OMat) where that lies near the starting structure, and from the starting structure too where the guess goes far. A few collinear magnetic orders are tried wherever a moment survives, and the relaxation keeps the starting symmetry unless such an order lowers it. All this is at 0 K, for perfectly ordered crystals, without zero-point energy, spin–orbit coupling, a Hubbard U or long-range dispersion forces."}, "values": {"volume_Å3_per_atom": 16.44, "density_g_per_cm3": 1.71, "formation_energy_eV_per_atom": -0.174, "band_gap_eV": 0.0, "magnetic_order": "none"}, "structure": {"origin_choice": 2, "cell": {"a": 6.407}, "sites": [["Li", "8a", 0.125, 0.125, 0.125], ["Al", "8b", 0.375, 0.375, 0.375]], "relaxed_in": "revPBE", "starting_structure": "a calculated one from the Materials Project", "before_relaxation": {"space_group": "Fd-3m", "origin_choice": 2, "cell": {"a": 6.327}, "sites": [["Li", "8a", 0.125, 0.125, 0.125], ["Al", "8b", 0.375, 0.375, 0.375]]}}, "notes_on_the_results": {"notes": ["Relaxed LiAl: space group Fd-3m, 4 atoms in the primitive cell, 16.44 Å³ per atom, 1.71 g/cm³", "Neighbours: Li has 4 Li at 2.77 Å and 10 Al (4 at 2.77 and 6 at 3.20 Å). Al has 10 Li (4 at 2.77 and 6 at 3.20 Å) and 4 Al at 2.77 Å.", "Formation energy: −0.174 eV per atom, from bcc Li (space group Im-3m) and fcc Al (space group Fm-3m).", "Magnetism: no moments survive from a start with parallel spins.", "Band gap (revPBE): none, as the valence and conduction bands overlap, by at least 0.49 eV. The density of states at the Fermi level, averaged over about 0.1 eV, is 0.21 per eV per atom."]}, "run_times": {"this_calculation": ["revPBE single point, 3 runs (4 atoms): from 4 s (8×8×8 k-mesh, light settings) to 9 s (5×5×5 k-mesh, spin-polarised) on 4 vCPUs (Intel Xeon), summing to 19 s.", "revPBE relaxation, 2 runs (4 atoms): 7 s (9×9×9 k-mesh, 5 steps) and 19 s (15×15×15 k-mesh, 4 steps) on 4 vCPUs (Intel Xeon).", "revPBE single point with band energies, 3 runs (4 atoms, 9×9×9 k-mesh): from 7 s (bands at 20 k-points) to 10 s (bands at 378 k-points) on 4 vCPUs (Intel Xeon), summing to 26 s.", "Together these used 4.7 vCPU-minutes."]}}